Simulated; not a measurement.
{"formula": "La5AgBi3", "space_group": "P6_3/mcm", "property": "relaxed structure and formation energy", "method": {"name": "r²SCAN+rVV10", "program": "our DFT code", "known_error": "On compounds with a large volume per atom in our tests, it missed measured formation enthalpies by 0.06 eV per atom and volumes by 1.7% on average. Its competing phases and elements may have used any of our builds. Put on one zero, their energies agreed within 0.13 meV per atom in nine of ten, but about one magnetic run in fifty ended in another state."}, "notes": ["A learned potential took the relaxation's first steps, and DFT finished it. No distortion of lower symmetry was looked for, except any that an order of spins or orbitals brings, so the crystal may be unstable against one.", "The values with spin–orbit coupling rest on a further run, with no atom moved and the spins started along c. All the others leave it out. In our tests on six compounds, our DFT code and VASP differed by 0.01 eV per atom on average in the coupling's effect on the formation energy.", "The hull is built from a list of measured and predicted phases of these elements, in the same method. Most of those were relaxed by a learned potential and then loosely by DFT, which in a few left the potential's cell as it was.", "In our tests the cohesive energies of 22 transition metals missed by 0.4 eV per atom on average, and a compound carries its elements' errors in proportion.", "Without spin–orbit coupling, which lowers free atoms of Tl, Pb, Bi and Po, the cohesive energy is too high.", "The states at the Fermi level are averaged over about 0.1 eV.", "A label such as La1 counts that element's sites, in the structure's order.", "The formation energy is relative to double hcp La, fcc Ag and rhombohedral Bi.", "Our list of phases has no other structure of this formula, so none was compared."], "caution": "Some of these results are doubtful; see the notes after them.", "values": {"formation_energy_eV_per_atom": -0.931, "energy_above_hull_meV_per_atom": 16, "cohesive_energy_eV_per_atom": 4.48, "band_gap_eV": 0.0, "states_at_fermi_level_per_eV_per_atom": 0.92, "unenhanced_sommerfeld_coefficient_mJ_per_K2_per_mol_of_atoms": 2.17, "density_g_per_cm3": 8.37, "volume_Å3_per_atom": 31.51, "magnetic_order": "ferromagnetic", "kind_of_order_is_decided_in_this_method": false, "net_moment_μB_per_formula_unit": 1.65, "formation_energy_with_spin_orbit_eV_per_atom": -0.913, "band_gap_with_spin_orbit_eV": 0.0, "states_at_fermi_level_with_spin_orbit_per_eV_per_atom": 0.93, "dimensions_of_bonding": 3, "is_polar": false, "nearest_neighbours_Å": {"La–Ag": 3.17, "La–Bi": 3.32, "La–La": 3.37}, "neighbours": {"La1": "8 La (2 at 3.37 and 6 at 4.00 Å) and 6 Bi at 3.52 Å", "La2": "2 Ag at 3.17 Å, 5 Bi (2 at 3.32, 1 at 3.45 and 2 at 3.53 Å) and 4 La at 4.00 Å", "Ag": "6 La at 3.17 Å and 2 Ag at 3.37 Å", "Bi": "9 La at 3.32 to 3.53 Å"}, "lowest_mixture_of_other_formulas": [{"formula": "La2Bi", "space_group": "I4/mmm", "share_of_atoms": 0.5, "formation_energy_eV_per_atom": -0.93, "structure_is_from": "the Materials Project"}, {"formula": "LaBi", "space_group": "Fm-3m", "share_of_atoms": 0.333, "formation_energy_eV_per_atom": -1.305, "structure_is_from": "the Materials Project"}, {"formula": "LaAg2", "space_group": "Imma", "share_of_atoms": 0.167, "formation_energy_eV_per_atom": -0.283, "structure_is_from": "the Materials Project"}], "energy_above_that_mixture_meV_per_atom": 16}, "structure": {"cell": {"a": 9.857, "c": 6.741}, "sites": [["La", "4d", "1/3", "2/3", 0], ["La", "6g", 0.2724, 0, 0.25], ["Ag", "2b", 0, 0, 0], ["Bi", "6g", 0.6227, 0, 0.25]], "relaxed_in": "r²SCAN+rVV10", "before_relaxation": {"source": "a guess, made by putting other elements into a known structure and scaling its cell", "space_group": "P6_3/mcm", "cell": {"a": 9.952, "c": 6.805}, "sites": [["La", "4d", "1/3", "2/3", 0], ["La", "6g", 0.2594, 0, 0.25], ["Ag", "2b", 0, 0, 0], ["Bi", "6g", 0.6155, 0, 0.25]]}}, "notes_on_the_results": {"notes": ["The magnetic order is undecided, since the lowest states are too close to rank with confidence. DFT often gives a metal weak moments that the real one lacks, so this one's may not be real."]}, "run_times": {"relaxation_and_ground_state": ["The learned potential PET-MAD, first guess at the structure, which DFT may not use (18 atoms): 12 s on 4 vCPUs (Intel Xeon).", "Our DFT code, r²SCAN+rVV10 single point, 2 runs (18 atoms): 22 s (96 k-points, light settings) and 88 s (36 k-points, spin-polarised) on 4 vCPUs (Intel Xeon).", "Our DFT code, r²SCAN+rVV10 single point, 20 runs: from 21 s (18 atoms, 200 k-points) to 11 min (36 atoms, 100 k-points, spin-polarised) on 16 vCPUs, summing to 40 min.", "Our DFT code, r²SCAN+rVV10 relaxation, 3 runs: from 31 s (18 atoms, 200 k-points, 4 steps) to 7.2 min (36 atoms, 48 k-points, spin-polarised, 6 steps) on 16 vCPUs, summing to 8.3 min.", "Our DFT code, r²SCAN+rVV10 single point with band energies (18 atoms, 200 k-points, bands at 68 k-points, spin-polarised): 2.2 min on 16 vCPUs (Intel Xeon).", "Our DFT code, r²SCAN+rVV10 single point with density of states (18 atoms, 45 k-points, 360-point k-mesh for the density of states, spin-polarised): 66 s on 16 vCPUs (Intel Xeon).", "Our DFT code, r²SCAN+rVV10+SOC single point with density of states (18 atoms, 45 k-points, 360-point k-mesh for the density of states): 3.4 min on 16 vCPUs (Intel Xeon).", "Together these used 15 vCPU-hours."]}}